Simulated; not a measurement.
{"formula": "K2Li2PuO4", "space_group": "C2/m", "property": "refractive index and optical absorption", "method": {"name": "r²SCAN by independent particles, moved to HSE06's gap, without excitons, local fields, phonons or spin–orbit coupling", "program": "dft", "known_error": "We have no test on magnets, and in our tests on 54 other crystals with direct gaps over 1.2 eV, it missed the refractive index measured below the gap by 3% on average."}, "notes": ["Spin–orbit coupling, which is left out, splits a partly filled f shell, and may change the gap and this spectrum markedly.", "The onsets share the error of HSE06's gap. We have no test on such magnets, and in our tests on four magnetic dioxides of actinides HSE06 missed the measured gap by 0.3 eV on average.", "The remaining notes are on the crystal's structure and ground state.", "A partly filled 5f shell has several states in r²SCAN, and a calculation can end in one that is up to 0.1 eV per atom above the lowest, with another gap and another ranking of the magnetic orders.", "r²SCAN puts the filled 5f levels of plutonium too high and the empty ones too low, so the real gap may be much wider than r²SCAN's, as it was by 1.5 to 2 eV in our tests of three dioxides.", "With spin–orbit coupling a gap in r²SCAN is usually too narrow, so it needn't be nearer the real one than the gap without.", "r²SCAN can choose the wrong magnetic order, or give one to a crystal that really has none."], "caution": "Some of these results are doubtful; see the notes after them.", "structure": {"cell": {"a": 12.339, "b": 3.474, "c": 6.405, "beta": 111.82}, "sites": [["K", "4i", 0.1396, 0, 0.567], ["Li", "4i", 0.3172, 0, 0.019], ["Pu", "2a", 0, 0, 0], ["O", "4i", 0.1929, 0, 0.1367], ["O", "4i", 0.4821, 0, 0.2145]], "relaxed_in": "r²SCAN", "starting_structure": "a calculated one from the Alexandria database"}, "values": {"refractive_index_at_long_wavelengths": 1.78, "electronic_permittivity": 3.18, "refractive_index_at_589_nm": 1.81, "refractive_index_at_589_nm_by_polarisation": {"at 9° from c": 1.74, "nearly perpendicular to the bc plane": 1.84, "at 3° from b": 1.86}, "birefringence_at_long_wavelengths": 0.104, "birefringence_at_589_nm": 0.118, "abbe_number": 39, "onset_of_direct_absorption_at_1_per_μm_eV": 3.68, "onset_above_band_gap_eV": 0.24, "onset_of_direct_absorption_at_10_per_μm_eV": 5.0, "direct_absorption_at_589_nm_per_μm": 0, "efficiency_of_an_ideal_solar_cell_0.5_μm_thick_by_direct_absorption_percent": 0.4}, "ground_state": {"method": "r²SCAN", "program": "dft", "energy_above_hull_meV_per_atom": 17, "magnetic_order": "antiferromagnetic"}, "notes_on_the_results": {"notes": ["Every transition is moved up by 2.08 eV, which makes the least direct gap 3.61 eV, as in HSE06. The band gap in HSE06 is 3.44 eV, and without phonons nothing is absorbed between the two.", "The transition across r²SCAN's least direct gap is forbidden or nearly so: its Kane energy 2|p|²/m is under 0.01 eV. No transition at that point up to 3.0 eV higher has a mean Kane energy of 1 eV.", "Some polarisation reaches 1 per μm at 3.66 eV, and each has done so by 5.25 eV. But they don't all reach it at once until 5.46 eV.", "Up to 11 eV, the mean ε₂, smoothed by 0.1 eV, has peaks of 0.37 at 5.0 eV, 1.9 at 5.9 eV, 3.2 at 7.4 eV and 2.8 at 9.3 eV.", "The shift exceeds the gap that it corrects, so the strength of the absorption near the edge is uncertain. Where that absorption is strong, the index is uncertain too, even at long wavelengths. In a magnet one shift for all transitions is crude, and those within an ion's own shell, which colour many such crystals, are missing. With Pu, spin–orbit coupling could lower the edge by anything from almost nothing to about 1.2 eV, and no value from this spectrum is corrected for that. If p, d or f levels of Pu form a band edge, spin–orbit coupling mixes them, which can brighten a weak or forbidden transition, though not one that parity forbids, and can shrink the spread between polarisations. r²SCAN misplaces the f levels of Pu, so the transitions from or to them are unreliable.", "The remaining notes are on the crystal's structure and ground state.", "The ground state's moments on plutonium are the spins alone, without the orbital moments that spin–orbit coupling brings. The real moments on plutonium, and their order, may be quite different, or they may vanish."]}, "run_times": {"this_property": ["HSE06 single point with band energies, 2 runs (18 atoms, 36 k-points, bands at 7 k-points, spin-polarised): 7.3 to 11 min each on 16 vCPUs (Intel Xeon).", "PBEsol+U single point, 2 runs (18 atoms, 12 k-points, spin-polarised): 11 to 18 s each on 4 vCPUs (Intel Xeon).", "PBEsol+U search for the lowest filling of the orbitals (18 atoms, 12 k-points, spin-polarised, light settings): 50 s on 4 vCPUs (Intel Xeon).", "r²SCAN single point with independent-particle optics, 2 runs (18 atoms, 200 k-points, spin-polarised): 2.2 min (1 k-point for the optics, 51 empty bands) and 22 min (79 empty bands, k·p interpolation between the k-points) on 16 vCPUs (Intel Xeon).", "Together these used 12 vCPU-hours."]}}